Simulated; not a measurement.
{"formula": "La2RhSi3", "space_group": "P6/mmm", "property": "plasma frequency and Fermi velocity", "method": {"name": "r²SCAN", "program": "The DFT code and BoltzTraP2 26.3.1", "known_error": "In our tests on 28 metals, its plasma frequencies missed the measured ones by 13% in the median and were mostly too high, most of all in the magnets Fe and FeSn, at 1.7 and 2.6 times the measured."}, "notes": ["BoltzTraP2 interpolated the bands from 1144 irreducible k-points. The sums over the Fermi surface are at 300 K, without spin–orbit coupling. The plasma frequency is Drude's, unscreened. All electrons are taken to have one mean free path λ, which isn't calculated. Correlations that make electrons heavier are left out."], "structure": {"cell": {"a": 8.295, "c": 4.369}, "sites": [["La", "1a", 0, 0, 0], ["La", "3f", 0.5, 0, 0], ["Rh", "2d", "1/3", "2/3", 0.5], ["Si", "6m", 0.1667, 0.3334, 0.5]], "relaxed_in": "r²SCAN", "starting_structure": "a calculated one from the Alexandria database"}, "values": {"plasma_frequency_eV": 2.64, "rms_fermi_velocity_1e5_m_per_s": 4.23, "resistivity_times_mean_free_path_1e-16_ohm_m2": 31.8, "lowest_plasma_frequency_eV": 2.6, "highest_plasma_frequency_eV": 2.71, "resistivity_times_mean_free_path_along_best_axis_1e-16_ohm_m2": 25.9, "resistivity_times_mean_free_path_along_worst_axis_1e-16_ohm_m2": 35.9}, "ground_state": {"method": "r²SCAN", "program": "dft", "energy_above_hull_meV_per_atom": 0, "magnetic_order": "none"}, "notes_on_the_results": {"notes": ["The plasma frequency is 2.60 eV in the ab plane and 2.71 along c, with a root mean square of 2.64. On their own k-mesh, these sums have 0.32 states per eV and atom at the Fermi level.", "The resistivity times λ is 35.9 × 10⁻¹⁶ Ω m² in the ab plane and 25.9 along c, with a harmonic mean of 31.8."]}, "run_times": {"this_property": ["r²SCAN single point with band energies (12 atoms, 225 k-points, bands at 42 k-points): 24 s on 4 vCPUs (AMD EPYC).", "r²SCAN single point with band energies, 8 runs (12 atoms, 225 k-points): from 10 s (bands at 176 k-points) to 41 s (bands at 1,144 k-points) on 16 vCPUs (AMD EPYC), summing to 2.7 min.", "BoltzTraP2, band interpolation and Boltzmann transport, 5 runs (12 atoms, 6 bands): from 3 s (42 irreducible k-points) to 14 s (1,144 irreducible k-points) on 4 vCPUs (AMD EPYC), summing to 31 s.", "Together these used 47 vCPU-minutes."]}}